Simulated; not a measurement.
{"formula": "LaFe2PN", "space_group": "Cmcm", "property": "magnetic moments under pressure", "method": {"name": "r²SCAN, from cells of slightly less and more volume with the shape and atoms relaxed, at 0 K", "program": "dft", "known_error": "In our tests of r²SCAN on three strongly magnetic metals, the net moment's fall with pressure was within 12% of the measured one in two of them, but three times too small in YFe₂, and in 29 crystals whose d ln m/d ln V was 1 or more, another meta-GGA found no magnetic order in half, and typically differed by a factor of two in the rest."}, "notes": ["The remaining notes are on the crystal's structure and ground state.", "r²SCAN can give a metal moments that are too large, or that the real one lacks, and can choose the wrong order.", "r²SCAN puts the magnetic metals Cr, Fe and Co too low in energy beside many of their compounds, so this crystal's energy above the hull may be too high."], "values": {"log_moment_slope_with_log_volume": 0.91, "hydrostatic_bulk_modulus_GPa": 130}, "structure": {"cell": {"a": 3.698, "b": 10.959, "c": 7.157}, "sites": [["La", "4c", 0, 0.4599, 0.25], ["Fe", "8f", 0, 0.1742, 0.0497], ["P", "4c", 0, 0.7328, 0.25], ["N", "4a", 0, 0, 0]], "relaxed_in": "r²SCAN", "starting_structure": "a calculated one, made by putting other elements into a structure from the Materials Project or the Crystallography Open Database and relaxing it with the learned potential PET-OMat"}, "ground_state": {"method": "r²SCAN", "program": "dft", "energy_above_hull_meV_per_atom": 7, "magnetic_order": "antiferromagnetic"}, "notes_on_the_results": {"notes": ["With 2% less and more volume (steps of 0.02 in ln V), and the shape and atoms relaxed, in the same magnetic order, the pressure changes by +2.71 and −2.49 GPa, which is a bulk modulus of 130 GPa. Each 1% of volume changes a by 0.23%, b by 0.30% and c by 0.47%.", "The integral of the spin density's size, which is 1.21 μB per atom, changes by −1.87% when squeezed and by +1.77% when stretched, so d ln m/d ln V is 0.91."]}, "run_times": {"this_property": ["r²SCAN relaxation in a fixed cell, 6 runs (20 atoms, 300 k-points, spin-polarised): from 30 s (2 steps) to 54 s (3 steps) on 16 vCPUs (AMD EPYC), summing to 4.2 min."]}}